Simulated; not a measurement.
{"formula": "BiOBr", "space_group": "P4/nmm", "property": "relaxed structure and ground state", "method": {"name": "LDA", "program": "dft", "in_general": "The crystal is relaxed with density functional theory in a plane-wave PAW code, using LDA, the local density approximation, with spin. DFT starts from a learned potential's guess (PET-MAD or PET-OMat) where that lies near the starting structure, and from the starting structure too where the guess goes far. A few collinear magnetic orders are tried wherever a moment survives, and the relaxation keeps the starting symmetry unless such an order lowers it. All this is at 0 K, for perfectly ordered crystals, without zero-point energy, spin–orbit coupling, a Hubbard U or long-range dispersion forces.", "caveats": ["Spin–orbit coupling, which is left out, may narrow this gap. In our tests on 266 insulators with bismuth, pooled over methods from PBE and r²SCAN to hybrids and G₀W₀, it took 0.45 eV off the gap in the median, and up to 1.7.", "Its PAW files were made for PBE, and in tests two programs' LDA formation energies typically differed by 0.01 eV per atom, and by 0.02 in oxides."]}, "structure": {"origin_choice": 2, "cell": {"a": 3.883, "c": 7.886}, "sites": [["Bi", "2c", 0.25, 0.25, 0.1576], ["O", "2a", 0.75, 0.25, 0], ["Br", "2c", 0.25, 0.25, 0.6517]], "relaxed_in": "LDA", "starting_structure": "a measured one from the Crystallography Open Database", "before_relaxation": {"space_group": "P4/nmm", "origin_choice": 2, "cell": {"a": 3.916, "c": 8.077}, "sites": [["Bi", "2c", 0.25, 0.25, 0.154], ["O", "2a", 0.75, 0.25, 0], ["Br", "2c", 0.25, 0.25, 0.653]]}}, "values": {"volume_Å3_per_atom": 19.81, "density_g_per_cm3": 8.52, "formation_energy_eV_per_atom": -1.303, "band_gap_eV": 2.03, "least_direct_gap_eV": 2.24, "magnetic_order": "none"}, "measured": ["Measured at an unlisted temperature: a = 3.916 Å and c = 8.077 Å (Wyckoff, Crystal Structures, volume 1, 1963; COD 9009161). The relaxed volume is 4.0% smaller. In the measured cell, the relaxed fractional coordinates put every atom within 0.03 Å of its measured place."], "notes_on_the_results": {"notes": ["Relaxed BiOBr: space group P4/nmm, 6 atoms in the primitive cell, 19.81 Å³ per atom, 8.52 g/cm³", "Neighbours: Bi has 4 O at 2.30 Å and 4 Br at 3.13 Å [BiO₄Br₄ square antiprism]. O has 4 Bi at 2.30 Å. Br has 4 Bi at 3.13 Å. The shortest Bi–Bi distance is 3.70 Å.", "The strongest bonds, judged by their lengths, form layers, and the shortest contact between those is Br–Br at 3.64 Å.", "Formation energy: −1.303 eV per atom, from rhombohedral Bi (space group R-3m), O₂ molecules and solid Br₂ (space group Cmce).", "Magnetism: no moments survive from a start with parallel spins.", "Band gap (LDA): 2.03 eV, indirect, from a point near k = (0.41, 0, 0.5) to Z. The least direct gap is 2.24 eV, at Z. Spin–orbit coupling, which is left out, may narrow this gap. In our tests on 266 insulators with bismuth, pooled over methods from PBE and r²SCAN to hybrids and G₀W₀, it took 0.45 eV off the gap in the median, and up to 1.7. Here k is in the reciprocal axes of the conventional cell."]}, "run_times": {"this_calculation": ["LDA single point (6 atoms, 72 k-points, spin-polarised): 3 s on 4 vCPUs (AMD EPYC).", "LDA relaxation, 2 runs (6 atoms): 10 s (294 k-points, 6 steps) and 12 s (72 k-points, 11 steps) on 4 vCPUs (AMD EPYC).", "LDA single point with band energies, 2 runs (6 atoms, 72 k-points): 3 s (bands at 71 k-points) and 3 s (bands at 17 k-points) on 4 vCPUs (AMD EPYC).", "Together these used 2.1 vCPU-minutes."]}}